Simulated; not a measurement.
{"formula": "Y2Se3", "space_group": "C2/m", "property": "band gap under pressure", "method": {"name": "r²SCAN+rVV10, from cells of slightly less and more volume with the shape and atoms relaxed, at 0 K", "program": "dft", "known_error": "In our tests of r²SCAN on nine mostly stiff crystals without moments, the gap's dE/d ln V was on average 1.0 eV from the measured one and its dE/dP 7 meV per GPa, though a soft crystal's error per GPa can be many times that."}, "notes": ["The remaining notes are on the crystal's structure and ground state.", "The gap in r²SCAN+rVV10 is typically 20 to 30% too narrow, by our tests."], "structure": {"cell": {"a": 7.066, "b": 12.226, "c": 6.989, "beta": 109.53}, "sites": [["Y", "2a", 0, 0, 0], ["Y", "2d", 0, 0.5, 0.5], ["Y", "4g", 0, 0.3316, 0], ["Se", "4i", 0.2584, 0, 0.7535], ["Se", "8j", 0.2491, 0.3364, 0.7547]], "relaxed_in": "r²SCAN+rVV10", "starting_structure": "a calculated one from the Alexandria database"}, "values": {"gap_slope_with_pressure_meV_per_GPa": -80.7, "gap_slope_with_log_volume_eV": 3.74, "least_direct_gap_slope_with_log_volume_eV": 1.52, "hydrostatic_bulk_modulus_GPa": 46.3}, "ground_state": {"method": "r²SCAN+rVV10", "program": "dft", "energy_above_hull_meV_per_atom": 0, "band_gap_eV": 1.55, "magnetic_order": "none"}, "notes_on_the_results": {"notes": ["With 2% less and more volume (steps of 0.02 in ln V), and the shape and atoms relaxed, the pressure changes by +0.97 and −0.89 GPa, which is a bulk modulus of 46.3 GPa. Each 1% of volume changes a by 0.31%, b by 0.30% and c by 0.39%, and the angles too.", "The r²SCAN+rVV10 gap changes by −77 meV when squeezed and by +73 meV when stretched, so dE/d ln V is 3.74 eV and dE/dP is −80.7 meV per GPa.", "The least direct gap changes by −31 meV when squeezed and by +30 meV when stretched, so its dE/d ln V is 1.52 eV and its dE/dP is −32.9 meV per GPa."]}, "run_times": {"this_property": ["r²SCAN+rVV10 relaxation in a fixed cell, 7 runs (10 atoms, 135 k-points): from 11 s (2 steps) to 22 s (4 steps) on 16 vCPUs (AMD EPYC), summing to 1.9 min.", "r²SCAN+rVV10 single point with band energies, 2 runs (10 atoms, 36 k-points, bands at 45 k-points): 8 to 9 s each on 16 vCPUs (AMD EPYC).", "r²SCAN+rVV10 single point with band energies (10 atoms, 36 k-points, bands at 25 k-points): 13 s on 4 vCPUs (AMD EPYC).", "Together these used 36 vCPU-minutes."]}}